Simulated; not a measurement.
{"formula": "NiRhO4", "space_group": "I4_1md", "property": "orbital make-up of the electronic states", "method": {"name": "r²SCAN+U (U = 2.4 eV on Ni), with Löwdin's projections of the states", "program": "our DFT code", "known_error": "In our tests on eleven compounds of Cr to Ni, VASP's U, which acts on other orbitals than our DFT code's, gave the d states 1 to 9 points more of the valence edge, in one made the lowest empty state another band's, and moved the d states' centre up by up to 0.4 eV and the anion's p down by up to 0.6 in the five where those were compared, while another choice of orbitals often changes a share by 10 to 60% of itself."}, "notes": ["Our DFT code projects the states on free atoms' orbitals, made orthogonal by Löwdin's method, and our own script averages over energy, so counts and shares are approximate.", "A shell's centre is the mean energy of the middle 80% of its filled states, over all its element's atoms, and its marks are the means around their 10% and 90% points. Its count includes its share of the bonds, so a formally empty shell has one too.", "What a shell has below the lowest energy that is counted, as in the 2s bands of N, O and F, is left out, so its count can be short.", "Energies are from the Fermi level, and states are counted down to −12 eV. A shell may have gaps between its marks, so its centre is a mean and needn't be a level. Weight in a distant band can pull a mark far out, and the centre too.", "The U lowers the filled states of the shell that it acts on and raises the empty ones, so these figures depend on its size.", "Densities of states are of both spins, and are converged to about 5%, except beside narrow peaks and in dips. Those at the Fermi level are averaged over about 0.1 eV, so beside a steep edge they take in its tail.", "The rest of the states lies in shells that aren't named, such as most elements' outer s, or in no orbital, as between the atoms. Most metals' empty p shells aren't projected on, so their neighbours' counts and shares take in part of that weight.", "The remaining notes are on the crystal's structure and ground state.", "r²SCAN+U can choose the wrong magnetic order, or give one to a crystal that really has none."], "caution": "The crystal's structure or ground state is in some doubt; see the notes after the results.", "values": {"filled_shells": {"Ni 3d": {"electrons_per_atom": 8.0, "centre_eV": -3.64, "lower_mark_eV": -6.2, "upper_mark_eV": -1.5}, "Rh 4d": {"electrons_per_atom": 6.7, "centre_eV": -4.1, "lower_mark_eV": -7.2, "upper_mark_eV": -0.8}, "O 2p": {"electrons_per_atom": 4.8, "centre_eV": -3.79, "lower_mark_eV": -6.9, "upper_mark_eV": -0.9}}, "states_at_the_fermi_level_per_eV_per_atom": 0.47, "mean_states_per_eV_per_atom_in_ranges_from_the_fermi_level": {"−1.5 to 0 eV": 0.69, "−0.3 to 0 eV": 0.41, "0 to 0.3 eV": 0.68, "0 to 1.5 eV": 0.33}, "shares_at_the_fermi_level_percent": {"O 2p": 59, "Rh 4d": 27, "Ni 3d": 11, "the rest": 3}, "states_at_the_fermi_level_per_eV_per_atom_of_its_element": {"Ni 3d": 0.32, "Rh 4d": 0.77, "O 2p": 0.42}}, "structure": {"cell": {"a": 6.234, "c": 6.061}, "sites": [["Ni", "4a", 0, 0, 0], ["Rh", "4a", 0, 0, 0.4926], ["O", "8b", 0, 0.1958, 0.7437], ["O", "8b", 0, 0.197, 0.2452]], "relaxed_in": "r²SCAN+U (U = 2.4 eV on Ni)", "starting_structure": "a calculated one from the Alexandria database"}, "ground_state": {"method": "r²SCAN+U", "program": "our DFT code", "energy_above_hull_meV_per_atom": 83, "magnetic_order": "ferromagnetic"}, "notes_on_the_results": {"notes": ["Within 1.5 eV of the Fermi level the density of states, per eV and atom and averaged over about 0.1 eV, is highest (1.10) at −1.35 eV. Within 1.5 eV of the Fermi level it is lowest (0.084) at the upper end of that range.", "The remaining notes are on the crystal's structure and ground state.", "The electrons with a U may settle in several states, and this is the lowest that a search found in this cell.", "The crystal comes out as a metal with its U, which suits insulators: a U favours moments, and an order of charges or orbitals that would open a gap can be missed."]}, "run_times": {"this_property": ["Our DFT code, r²SCAN+U single point with density of states (12 atoms, 8×8×8 k-mesh, 15×15×15 k-mesh for the density of states, spin-polarised): 90 s on 16 vCPUs (AMD EPYC)."]}}